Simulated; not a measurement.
{"what": "Modifying a surface, as before an etch: added O, on bare Pd(111)", "coverage": "18 O atoms in the cell, which is 22.9 per nm², or 3/2 for each (1×1) cell of the unreconstructed face", "series": "The coverage changes, through 1, 3, 4, 6, 9, 12 and 18 in the cell.", "method": "Plane-wave PAW DFT in our DFT code, with a smooth cutoff centred on 570 eV, a shifted 4×4 mesh, a dipole correction, and Gaussian smearing of 0.2 eV, extrapolated to zero. Slabs and gases were relaxed in r²SCAN+rVV10. RPBE and rev-vdW-DF2 are single points on the r²SCAN+rVV10 structures and lattice, and of those only rev-vdW-DF2 has dispersion. The cell keeps the untreated lattice, so a modified layer can be strained. Energies have no zero-point, thermal or spin–orbit terms, and none is a barrier. Each slab's energy had a search for lower electronic states, spin-polarised ones included. Each gas is the lowest of a few shapes, in each functional's own lowest spin, which needn't be the measured ground state.", "starting_surface": "Pd₆₀, over 78.6 Å². The slab was cut from the bulk crystal, with 5 atomic layers. The lowest 2 are held at the bulk's places.", "search": "Basin hopping with short anneals, on the learned potentials PET-MAD-XS and PET-MAD-S (1.6), which have no spin, tried 23,087 structures, with the added atoms on the surface, in its bonds and beneath it. From the lowest, 200 more were tried on another learned potential. The lowest structures on like materials and at a lower coverage (repeated at other sites) were also tried here, first on a learned potential. The surface's own atoms could move, but none was added or lost. A structure didn't count if a molecule had come off, if two like added atoms had bonded, if one lay among the held atoms, or if it stood over 6 Å above the starting top. DFT calculated 19 of them and relaxed 5, with PET-MAD-S choosing the optimiser's steps. The lowest in this cell needn't be the real surface's form, nor one that it can reach.", "known_errors": "This kind's check against measurements passed for structures, and missed for energies and levels. In r²SCAN+rVV10, 25 bond lengths of adatoms on metals, Si and Ge were off by a mean 1.3% (0.03 Å), and the commonest site was right in all 30 layers, though for I on Ni(100) the lowest structure was a rebuilt one, and not the measured overlayer. It overbound H, O, Cl and I on metals by a mean 12% of the bond to the free atom (0.41 eV in 14 cases, against a mark of 8%), and by 28% in the four with a halogen. On those 14, rev-vdW-DF2 erred by 12% and RPBE by 5%. They take the lowest calculated coverage, which can be below the measured one. In r²SCAN+rVV10, eight changes of a work function, ionisation energy or electron affinity were off by a mean 38% (0.51 eV, against a mark of 25%), and 11 of 12 measured signs were right. The largest error was 87% (2.6 eV), for O on diamond, where the search found a rebuilt layer that the real surface needn't have. Against nine measured enthalpies of reactions among main-group gases, the bare electronic energies were off by a mean 2% (0.16 eV) in r²SCAN+rVV10, 8% in RPBE, 5% in rev-vdW-DF2 and 2% in HSE06. Against four of tungsten's fluorides, which also lack spin–orbit coupling, r²SCAN+rVV10 overbound by a mean 7% (0.9 eV). Removal energies haven't been checked against measurements, and aren't etch rates. They can jump by several eV between coverages, with how well the hole heals. Of about 1,600 whose remaining atoms another calculation also reached, a fifth were over 10% lower with the rest in its lowest known form. RPBE's removal energies can be far below the others'. In one test each on Si, TiN and HfO₂, relaxing the slabs in RPBE at its own volume raised them by 1, 5 and 19% (up to 0.65 eV), which closed under a fifth of that difference. A second search, twice as hard and from another seed, ended over 0.05 eV a cell above or below the first in 3 of 78 plain overlayers, and in 33 of 76 rebuilt layers. Those 33 differed by a median 3% of the mean reaction energy (0.04 eV), and four by over 10%. On the same structures and one k-point, VASP differed from our DFT code by a mean 0.7% in both 173 reaction energies (0.01 eV) and 100 removal energies (0.03 eV). Lower structures can still have been missed. A rebuilt layer's shift of levels depends on the structure that its search ended in, which all the methods share. In 76 such layers a second search moved it by a mean 22% (0.24 eV) in r²SCAN+rVV10, and by up to 2 eV, with a change of sign. It moved 78 plain overlayers' shifts by a mean 4%, and seven of those by 0.05 to 0.5 eV.", "doubts": ["Some of these results are doubtful; see the notes after them."], "lowest_structure_in_r²SCAN+rVV10": "Back bonds broken in the cell: 45. Added atoms that lie beneath a neighbour: 9. Atoms other than H, N, O, S and halogens that lie over 1.2 Å from the starting places that they best match: 7 Pd (up to 2.7 Å; 7 lifted by over 1.5 Å, and at most 2.6). New bonds among the surface's own atoms: 4 Pd–Pd.", "reaction_energies_eV (negative is downhill)": [{"reaction": "1/2 O₂(g) → O(surface)", "mean_from_the_starting_surface": {"r²SCAN+rVV10": -0.83, "RPBE": -0.32, "rev-vdW-DF2": -0.79}, "methods_on_its_sign": "they agree", "mean_from_12_to_18_in_the_cell": {"r²SCAN+rVV10": -0.64, "RPBE": -0.32, "rev-vdW-DF2": -0.7}}, {"reaction": "O(g) → O(surface)", "mean_from_the_starting_surface": {"r²SCAN+rVV10": -3.67, "RPBE": -3.21, "rev-vdW-DF2": -3.87}, "methods_on_its_sign": "they agree"}, {"reaction": "H₂O(g) → O(surface) + H₂(g)", "mean_from_the_starting_surface": {"r²SCAN+rVV10": 1.65, "RPBE": 2.05, "rev-vdW-DF2": 1.64}, "methods_on_its_sign": "they agree"}], "taking_off_an_atom": {"about": "The energy to take one atom of the surface into the gas, alone or with ligands from within 5 Å. PET-MAD-S ranked up to 12 unlike atoms that have enough within that reach, mostly with only their own and the nearest others, and DFT relaxed what the easiest of those left behind. That had no further search, so each value is an upper bound on its reaction's energy in this cell. A lone atom was taken from a modified site. Bonds and moves are net changes, since a like atom can drop into the hole. Only these products were tried.", "from_this_surface": [{"leaves_as": "Pd(g)", "its_unpaired_electrons_in_r²SCAN+rVV10": 0, "energy_eV": {"r²SCAN+rVV10": 5.22, "RPBE": 3.22, "rev-vdW-DF2": 4.55}, "methods_on_the_sign": "they agree", "bonds_cut": {"Pd–Pd": 5, "Pd–O": 3}, "net_bonds_gained_by_the_rest": {"Pd–O": 1}, "atoms_tried": 12, "largest_move_of_the_rest_Å": 0.52, "doubts": ["Some of these results are doubtful; see the notes after them."], "notes_on_the_results": {"doubts": ["It's magnetic in r²SCAN+rVV10 (12.4 μB over all atoms) but hardly or not at all in RPBE, so that may be r²SCAN's known excess of magnetism.", "In r²SCAN+rVV10 the program warned of: unconfirmed state.", "In RPBE the program warned of: unconfirmed state.", "In rev-vdW-DF2 the program warned of: unconfirmed state."]}}, {"leaves_as": "PdO(g)", "its_unpaired_electrons_in_r²SCAN+rVV10": 2, "energy_eV": {"r²SCAN+rVV10": 5.84, "RPBE": 3.55, "rev-vdW-DF2": 5.28}, "methods_on_the_sign": "they agree", "bonds_cut": {"Pd–Pd": 8, "Pd–O": 2}, "its_ligands": "It had 1 of its 1 ligand already.", "atoms_tried": 12, "largest_move_of_the_rest_Å": 0.26, "doubts": ["Some of these results are doubtful; see the notes after them."], "notes_on_the_results": {"doubts": ["It's magnetic in r²SCAN+rVV10 (11.7 μB over all atoms) but hardly or not at all in RPBE, so that may be r²SCAN's known excess of magnetism.", "In r²SCAN+rVV10 the program warned of: unconfirmed state.", "In RPBE the program warned of: unconfirmed state.", "In rev-vdW-DF2 the program warned of: unconfirmed state."]}}], "from_the_starting_surface": [{"leaves_as": "Pd(g)", "its_unpaired_electrons_in_r²SCAN+rVV10": 0, "energy_eV": {"r²SCAN+rVV10": 5.48, "RPBE": 3.9, "rev-vdW-DF2": 4.99}, "methods_on_the_sign": "they agree", "bonds_cut": {"Pd–Pd": 9}, "atoms_tried": 1, "largest_move_of_the_rest_Å": 0.06, "doubts": ["Some of these results are doubtful; see the notes after them."], "notes_on_the_results": {"doubts": ["It's magnetic in r²SCAN+rVV10 (23.8 μB over all atoms) but hardly or not at all in RPBE, so that may be r²SCAN's known excess of magnetism.", "In r²SCAN+rVV10 the program warned of: unconfirmed state.", "In RPBE the program warned of: unconfirmed state.", "In rev-vdW-DF2 the program warned of: unconfirmed state."]}}]}, "the_modified_layer": {"about": "All in r²SCAN+rVV10, as means over each group. For the surface's own atoms, two numbers are the values before and after the modification. Bonds are judged by distance. A back bond joins two of the starting surface's atoms, other than H and terminal groups, and counts as broken once it's 25% longer or another atom has gone into it. ICOHP (more negative for a stronger covalent bond, and not a bond energy) and the bond order ICOBI come from our DFT code's own, still provisional projection, and compare only between bonds of the same elements. Bader's charges are left out where their basins are in doubt. Löwdin's depend on the projection, and show only trends.", "added_atoms": [{"atoms": "8 O, bonded to 3 Pd", "height_over_those_Å": 0.77, "Bader_charge_e": -0.79, "Löwdin_charge_e": -0.67, "O–Pd": {"length_Å": 1.967, "range_Å": [1.91, 2.07], "ICOHP_eV": -3.27, "ICOBI": 0.46}}, {"atoms": "6 O, bonded to 4 Pd, with at least one of those over 0.6 Å above it", "height_over_those_Å": -0.18, "Bader_charge_e": -0.88, "Löwdin_charge_e": -0.75, "O–Pd": {"length_Å": 2.056, "range_Å": [1.94, 2.38], "ICOHP_eV": -2.49, "ICOBI": 0.32}}, {"atoms": "3 O, bonded to 3 Pd, with at least one of those over 0.6 Å above it", "height_over_those_Å": 0.17, "Bader_charge_e": -0.82, "Löwdin_charge_e": -0.71, "O–Pd": {"length_Å": 1.994, "range_Å": [1.92, 2.06], "ICOHP_eV": -3.0, "ICOBI": 0.4}}, {"atoms": "1 O, bonded to 2 Pd", "height_over_those_Å": 0.94, "Bader_charge_e": -0.7, "Löwdin_charge_e": -0.61, "O–Pd": {"length_Å": 1.915, "range_Å": [1.89, 1.94], "ICOHP_eV": -3.94, "ICOBI": 0.58}}], "lowest_and_highest_added_atom_over_the_starting_top_Å": [-1.15, 2.76], "mean_distance_to_the_nearest_like_added_atom_Å": {"O": 2.7}, "the_surface's_atoms": [{"atoms": "6 Pd, bonded to 1 O of the added atoms", "rise_Å": -0.09, "Bader_charge_e": [0.03, 0.25], "change_of_Löwdin_charge_e": 0.18, "size_of_the_Hirshfeld_moment_μB": [0.44, 0.12], "back_bonds_an_atom": {"before": 12.0, "kept": 8.3, "broken": 3.7}, "kept_back_bonds": {"to": "Pd", "length_Å": [2.749, 2.748], "ICOHP_eV": [-0.87, -0.88], "ICOBI": [0.141, 0.153]}}, {"atoms": "6 Pd, bonded to 2 O of the added atoms", "rise_Å": 0.41, "Bader_charge_e": [0.0, 0.52], "change_of_Löwdin_charge_e": 0.44, "size_of_the_Hirshfeld_moment_μB": [0.4, 0.09], "back_bonds_an_atom": {"before": 10.5, "kept": 7.7, "broken": 2.8, "new": {"Pd": 0.3}}, "kept_back_bonds": {"to": "Pd", "length_Å": [2.751, 2.904], "ICOHP_eV": [-0.9, -0.64], "ICOBI": [0.158, 0.122]}}, {"atoms": "2 lifted Pd, bonded to 2 O of the added atoms", "rise_Å": 2.09, "Bader_charge_e": [0.0, 0.63], "change_of_Löwdin_charge_e": 0.49, "size_of_the_Hirshfeld_moment_μB": [0.4, 0.01], "back_bonds_an_atom": {"before": 10.5, "kept": 6.0, "broken": 4.5, "new": {"Pd": 1.0}}, "kept_back_bonds": {"to": "Pd", "length_Å": [2.753, 2.984], "ICOHP_eV": [-0.9, -0.47], "ICOBI": [0.163, 0.116]}}, {"atoms": "3 lifted Pd, bonded to 3 O of the added atoms", "rise_Å": 2.06, "Bader_charge_e": [0.01, 0.73], "change_of_Löwdin_charge_e": 0.58, "size_of_the_Hirshfeld_moment_μB": [0.41, 0], "back_bonds_an_atom": {"before": 11.0, "kept": 5.7, "broken": 5.3, "new": {"Pd": 0.7}}, "kept_back_bonds": {"to": "Pd", "length_Å": [2.754, 2.934], "ICOHP_eV": [-0.88, -0.45], "ICOBI": [0.159, 0.101]}}, {"atoms": "5 Pd, bonded to 4 O of the added atoms", "rise_Å": 1.02, "Bader_charge_e": [-0.04, 0.94], "change_of_Löwdin_charge_e": 0.82, "size_of_the_Hirshfeld_moment_μB": [0.35, 0], "back_bonds_an_atom": {"before": 9.0, "kept": 6.6, "broken": 2.4, "new": {"Pd": 0.4}}, "kept_back_bonds": {"to": "Pd", "length_Å": [2.752, 2.928], "ICOHP_eV": [-0.95, -0.33], "ICOBI": [0.178, 0.071]}}, {"atoms": "2 lifted Pd, bonded to 4 O of the added atoms", "rise_Å": 2.58, "Bader_charge_e": [-0.04, 1.05], "change_of_Löwdin_charge_e": 0.9, "size_of_the_Hirshfeld_moment_μB": [0.35, 0.06], "back_bonds_an_atom": {"before": 9.0, "kept": 6.5, "broken": 2.5}, "kept_back_bonds": {"to": "Pd", "length_Å": [2.752, 3.058], "ICOHP_eV": [-0.95, -0.14], "ICOBI": [0.178, 0.056]}}], "broken_back_bonds_in_the_cell": 45, "the_cell's_net_and_summed_absolute_moments_μB": {"before": [24.22, 24.2], "after": [11.65, 13.0], "note": "8.2 of that last sum lies on the held atoms at the slab's back, and not in the modified layer."}}, "levels_eV": {"work_function_before_and_after": {"r²SCAN+rVV10": [5.26, 6.27], "RPBE": [5.03, 5.88], "rev-vdW-DF2": [5.5, 6.33]}, "its_change": {"r²SCAN+rVV10": 1.01, "RPBE": 0.86, "rev-vdW-DF2": 0.83}}, "other_structures": {"others_that_r²SCAN+rVV10_relaxed_to_within_0.01_to_0.2_eV_a_cell": 1, "some_with_other_sites_or_bonds (which needn't be the next lowest)": [{"r²SCAN+rVV10_energy_above_this_one_eV_a_cell": 0.33, "added_atoms": "6 O bonded to 2 Pd; 6 O bonded to 3 Pd, with at least one of those over 0.6 Å above it; 6 O bonded to 4 Pd, with at least one of those over 0.6 Å above it. Broken bonds of the surface's own: 34."}]}, "structure": {"about": "Relaxed in r²SCAN+rVV10, in Cartesian Å, and without its 36 deepest atoms.", "cell": [[9.529, 0.0, 0.0], [-4.765, 8.253, 0.0], [0.0, 0.0, 28.0]], "added": ["O 2.60 1.98 13.74", "O 6.32 1.02 13.65", "O -1.01 7.87 13.61", "O 0.05 1.09 13.57", "O 5.14 3.38 13.54", "O 0.95 3.92 13.35", "O -3.78 6.66 13.34", "O -1.76 4.61 13.33", "O 2.97 7.18 13.29", "O 5.71 1.19 10.68", "O 3.08 1.89 10.68", "O -3.70 6.80 10.60", "O 1.04 3.88 10.59", "O -1.82 4.54 10.57", "O 2.94 7.28 10.52", "O 3.91 4.38 9.90", "O -0.91 1.65 9.86", "O -0.76 7.02 9.83"], "others": ["Pd 4.45 1.49 13.62", "Pd 1.78 0.21 13.51", "Pd 7.07 2.81 13.38", "Pd 1.93 5.57 13.23", "Pd 2.03 2.86 12.08", "Pd 6.74 0.08 12.01", "Pd -2.77 5.64 11.99", "Pd -0.38 4.25 11.97", "Pd 4.36 6.93 11.95", "Pd -0.61 7.22 11.81", "Pd -0.37 1.38 11.76", "Pd 4.55 3.95 11.75", "Pd 2.08 0.25 10.66", "Pd 6.72 2.84 10.64", "Pd 2.03 5.57 10.57", "Pd 3.10 2.76 8.84", "Pd -1.66 5.53 8.73", "Pd 7.86 0.06 8.70", "Pd 5.48 1.37 8.69", "Pd 0.72 1.46 8.67", "Pd 5.48 4.23 8.65", "Pd 0.78 6.93 8.61", "Pd 5.51 6.93 8.61", "Pd 0.70 4.13 8.58"]}, "notes_on_the_results": {"doubts": ["It's magnetic in r²SCAN+rVV10 (13.0 μB over all atoms) but hardly or not at all in RPBE, so that may be r²SCAN's known excess of magnetism.", "In r²SCAN+rVV10 the program warned of: unconfirmed state.", "In RPBE the program warned of: unconfirmed state.", "In rev-vdW-DF2 the program warned of: unconfirmed state.", "Of the starting surface: It's magnetic in r²SCAN+rVV10 (24.2 μB over all atoms) but hardly or not at all in RPBE, so that may be r²SCAN's known excess of magnetism."]}, "run_times": ["r²SCAN+rVV10 relaxation of the starting surface in our DFT code, with other functionals' single points (60 atoms): 1,795 s on 16 vCPUs (AMD EPYC).", "r²SCAN+rVV10 relaxations of a gas in our DFT code, with other functionals' single points, 6 runs (1 to 3 atoms): 29 to 807 s each on 8 vCPUs (AMD EPYC).", "relaxations with the treatment undone, on the learned potential PET-MAD-S (1.6): 27 s on 32 vCPUs (Intel Xeon).", "r²SCAN+rVV10 relaxations of the surfaces that products leave behind, in our DFT code, with other functionals' single points, 2 runs (59 to 76 atoms): 1,076 to 4,464 s each on 32 vCPUs (AMD EPYC).", "basin hopping on the learned potentials PET-MAD-XS and PET-MAD-S (1.6), 2 runs (78 atoms): 2,171 to 2,229 s each on 16 vCPUs (AMD EPYC).", "random changes to structures, with no calculation: 8 s on 4 vCPUs (AMD EPYC).", "relaxations with a learned potential, and not DFT, 3 runs (78 atoms): 1 to 23 s each on one shared H100.", "r²SCAN+rVV10 relaxations of a coverage's candidates in our DFT code, with other functionals' single points (78 atoms): 6,902 s on 32 vCPUs (AMD EPYC)."]}